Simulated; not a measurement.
{"material": "amorphous Sb₂₀Ge₁₉S₄₅Te₁₆", "family": "infrared chalcogenide glasses", "design": {"base": "S", "second": "Te", "second_percent": 16, "third": "Sb", "third_percent": 20, "fourth": "Ge", "fourth_percent": 19}, "nominal_atomic_percent": {"Ge": 19.0, "S": 45.0, "Sb": 20.0, "Te": 16.0}, "method": "A learned potential (a NEP) cooled 6 melts of about 100 atoms (starting temperature 1200 K) at 0.7 K/ps, under 0.3 GPa, and another, PET-MAD, annealed them. r²SCAN+rVV10 then relaxed each glass's atoms and volume at 0 K. The melts were cooled under a load, which was chosen to bring six trial glasses near their measured densities. So fast a quench leaves more disorder than a real glass has, and the composition may really crystallise or unmix. VASP then calculated the cells in r²SCAN+rVV10 at one k-point, without spin. A cell counts as relaxed if no force is over 0.15 eV/Å. A learned potential proposes how the ions follow a strain or a field, and directions in which it slides are pinned. That can leave one cell's modulus a fifth too high. The moduli are Voigt's averages, an upper bound. Neighbours are counted within 0.4 Å of the sum of their covalent radii but not across four-membered rings, and their means are over the atoms. The mean bond length averages each kind of bond's median. The formation energy is from the elements' crystals and molecules, whose runs had their own cutoff and k-meshes, with no correction. The electrons' responses are plain r²SCAN's. The spectrum is of independent electrons on a finer mesh, with the empty bands raised by HSE06's shift. Tauc's line is fitted where α is 100,000 to 400,000 per cm. The index is at 1550 nm, from that spectrum alone. The index leaves out the defects' absorption, below the Tauc gap or under 0.25 eV in r²SCAN. A nearly gapless cell's index can be a fifth from the others'.", "check_against_measurements": {"summary": "Against measurements on chalcogenide films and glasses, this method's mean error, and its root-mean-square error in a change, were: density 3% low and 4% (32 cases, and 1 with no value); Young's modulus 14% low and 20% (32 cases); index 7% high and 11% (18 cases); dielectric constant κ 4% high and 24% (8 cases, and 2 with no value); Tauc gap 22% low and 29% (27 cases). Over amorphous materials of all sorts, they were 1% high and 2% for 50 bond lengths, and 1% high and 13% for 53 coordination numbers. Between like materials the Tauc gap did no better than predicting no change. There were too few cases to judge dielectric constant κ. No formation energy or thermal conductivity was compared.", "properties": {"density": {"bar": "met", "least_change_taken_as_resolved": "10%"}, "Young's modulus": {"bar": "missed, with an error in a change of 20%, against a bar of 13% and 44% for predicting no change", "least_change_taken_as_resolved": "22%"}, "refractive index": {"bar": "missed, with an error in a change of 11%, against a bar of 3.5% and 22% for predicting no change", "least_change_taken_as_resolved": "13%"}, "mean bond length": {"bar": "missed, with an error in a change of 2.7% among films, against a bar of 2% and 22% for predicting no change", "least_change_taken_as_resolved": "4%"}, "mean coordination number": {"bar": "missed, with an error in a change of 13% (15% among films), against a bar of 10% and 69% for predicting no change", "least_change_taken_as_resolved": "17%"}}, "failed": {"Tauc gap, between like materials": "an error in a change of 29%, against a bar of 9% and 24% for predicting no change"}}, "remarks": ["Tauc's line is fitted to the cells' mean r²SCAN spectrum of independent electrons, raised by that much, where α is 100,000 to 400,000 cm⁻¹."], "caution": "Some of these results are doubtful; see the notes after them.", "density_g_per_cm3": {"mean": 4.109, "standard_error": 0.031, "cells": 6}, "youngs_modulus_gpa": {"mean": 18.15, "standard_error": 0.721, "cells": 5}, "refractive_index": {"mean": 2.862, "standard_error": 0.019, "cells": 4}, "static_dielectric_constant": {"mean": 14.89, "standard_error": 0.49, "cells": 3}, "tauc_gap_ev": {"mean": 1.403, "standard_error": 0.04, "cells": 4}, "mean_coordination": {"mean": 2.597, "standard_error": 0.014, "cells": 6}, "mean_bond_length_angstrom": {"mean": 2.469, "standard_error": 0.003, "cells": 6}, "formation_energy_ev_per_atom": {"mean": -0.168, "standard_error": 0.004, "cells": 6}, "reuss_lower_bound_on_youngs_modulus_gpa": 16.379, "neighbours": {"Ge": {"Ge": {"number": 0.053, "median_distance_angstrom": 2.455}, "S": {"number": 2.974, "median_distance_angstrom": 2.245}, "Sb": {"number": 0.053, "median_distance_angstrom": 2.706}, "Te": {"number": 0.623, "median_distance_angstrom": 2.633}}, "S": {"Ge": {"number": 1.256, "median_distance_angstrom": 2.245}, "Sb": {"number": 0.789, "median_distance_angstrom": 2.484}}, "Sb": {"Ge": {"number": 0.05, "median_distance_angstrom": 2.706}, "S": {"number": 1.775, "median_distance_angstrom": 2.484}, "Sb": {"number": 0.117, "median_distance_angstrom": 2.987}, "Te": {"number": 1.142, "median_distance_angstrom": 2.869}}, "Te": {"Ge": {"number": 0.74, "median_distance_angstrom": 2.633}, "Sb": {"number": 1.427, "median_distance_angstrom": 2.869}, "Te": {"number": 0.062, "median_distance_angstrom": 2.767}}}, "spectrum": {"note": "Near and below the gap it includes the defect states that so fast a quench leaves.", "photon_energy_ev": [0.4, 0.9, 1.4, 1.9, 2.4, 2.9, 3.4, 3.9, 4.4], "epsilon_2": [0.0, 0.027, 0.634, 2.109, 4.681, 6.9, 8.725, 9.461, 9.099]}, "notes_on_the_results": {"remarks": ["Cell 3 gave no ions' response. The learned potential, which proposes the ions' moves, kept sliding into other minima.", "Cell 6 gave no elastic constants. They came out unstable, which this method's noise can cause.", "Cell 3's response to a field is kept, but is doubtful. Its gap in r²SCAN is under 0.25 eV on the spectrum's finer mesh, and defect levels often inflate such a cell's ε∞, which here is 8.6.", "Where a cell's gap on that mesh is over 0.25 eV, ε∞ is 8.2, 7.7, 7.6.", "HSE06's highest filled and lowest empty levels at Γ, which may be a defect's, lie 1.06, 1.12, 0.97, 1.46 eV apart in the cells. It puts the six levels on each side of the gap 0.42 eV further apart, on average, than r²SCAN does.", "The cells' own indices are 2.911, 2.842, 2.871, 2.825, and those cells' mean density is 4.111 g/cm³."]}, "run_times": ["melt and quench on a learned NEP in LAMMPS, and an anneal on PET-MAD-S 1.6, 6 runs (100 atoms): 692 to 1,463 s each on 4 vCPUs (AMD EPYC, Intel Xeon).", "r²SCAN+rVV10 relaxation in VASP, 6 runs (100 atoms): 647 to 1,716 s each on 16 vCPUs (AMD EPYC, Intel Xeon).", "r²SCAN response to a field in VASP, 4 runs (100 atoms): 1,034 to 3,079 s each on 16 vCPUs (AMD EPYC, Intel Xeon).", "r²SCAN+rVV10 force constants in VASP, 3 runs (100 atoms): 581 to 1,011 s each on 16 vCPUs (AMD EPYC, Intel Xeon).", "r²SCAN+rVV10 elastic constants in VASP, 5 runs (100 atoms): 947 to 1,318 s each on 16 vCPUs (AMD EPYC, Intel Xeon).", "HSE06 levels in VASP, 4 runs (100 atoms): 208 to 229 s each on 16 vCPUs (AMD EPYC).", "r²SCAN optical spectrum in VASP, 4 runs (100 atoms): 644 to 836 s each on 16 vCPUs (AMD EPYC, Intel Xeon).", "r²SCAN+rVV10 force constants in VASP, with no result: 266 s on 16 vCPUs (Intel Xeon).", "r²SCAN+rVV10 elastic constants in VASP, with no result: 1,709 s on 16 vCPUs (AMD EPYC)."]}